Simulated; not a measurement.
{"formula": "Nb4W3Rh", "space_group": "Pmmm", "property": "relaxed structure and formation energy", "method": {"name": "r²SCAN", "program": "our DFT code", "known_error": "On alloys and other crystals with few anions or none in our tests, it missed measured formation enthalpies by 0.05 eV per atom and volumes by 1.5% on average. Its competing phases and elements may have used any of our builds. Put on one zero, their energies agreed within 0.13 meV per atom in nine of ten, but about one magnetic run in fifty ended in another state."}, "notes": ["A learned potential took the relaxation's first steps, and DFT finished it. No distortion of lower symmetry was looked for, except any that an order of spins or orbitals brings, so the crystal may be unstable against one.", "The values with spin–orbit coupling rest on a further run, with no atom moved. All the others leave it out. In our tests on six compounds, our DFT code and VASP differed by 0.01 eV per atom on average in the coupling's effect on the formation energy.", "The hull is built from a list of measured and predicted phases of these elements, in the same method. Most of those were relaxed by a learned potential and then loosely by DFT, which in a few left the potential's cell as it was.", "In our tests the cohesive energies of 22 transition metals missed by 0.4 eV per atom on average, and a compound carries its elements' errors in proportion.", "The states at the Fermi level are averaged over about 0.1 eV.", "A label such as Nb1 counts that element's sites, in the structure's order.", "The formation energy is relative to bcc Nb, bcc W and fcc Rh.", "Our list of phases has no other structure of this formula, so none was compared."], "structure": {"cell": {"a": 3.23, "b": 4.559, "c": 9.039}, "sites": [["Nb", "1a", 0, 0, 0], ["Nb", "1c", 0, 0, 0.5], ["Nb", "2r", 0, 0.5, 0.2503], ["W", "1f", 0.5, 0.5, 0], ["W", "2s", 0.5, 0, 0.2542], ["Rh", "1h", 0.5, 0.5, 0.5]], "relaxed_in": "r²SCAN", "before_relaxation": {"source": "a calculated one from the Alexandria database", "space_group": "Pmmm", "cell": {"a": 3.244, "b": 4.592, "c": 9.102}, "sites": [["Nb", "1a", 0, 0, 0], ["Nb", "1c", 0, 0, 0.5], ["Nb", "2r", 0, 0.5, 0.2498], ["W", "1f", 0.5, 0.5, 0], ["W", "2s", 0.5, 0, 0.2541], ["Rh", "1h", 0.5, 0.5, 0.5]]}}, "values": {"formation_energy_eV_per_atom": -0.131, "energy_above_hull_meV_per_atom": 58, "cohesive_energy_eV_per_atom": 7.01, "band_gap_eV": 0.0, "states_at_fermi_level_per_eV_per_atom": 0.63, "unenhanced_sommerfeld_coefficient_mJ_per_K2_per_mol_of_atoms": 1.49, "density_g_per_cm3": 12.8, "volume_Å3_per_atom": 16.64, "magnetic_order": "none", "formation_energy_with_spin_orbit_eV_per_atom": -0.12, "band_gap_with_spin_orbit_eV": 0.0, "states_at_fermi_level_with_spin_orbit_per_eV_per_atom": 0.61, "dimensions_of_bonding": 3, "is_polar": false, "nearest_neighbours_Å": {"Nb–W": 2.75, "Nb–Rh": 2.78}, "neighbours": {"Nb1": "8 W (4 at 2.79 and 4 at 2.81 Å) and 6 Nb (4 at 3.21 and 2 at 3.23 Å)", "Nb2": "4 W at 2.75 Å, 4 Rh at 2.79 Å and 6 Nb (4 at 3.21 and 2 at 3.23 Å)", "Nb3": "2 Rh at 2.78 Å, 6 W (2 at 2.78 and 4 at 2.79 Å) and 6 Nb (4 at 3.21 and 2 at 3.23 Å)", "W1": "8 Nb (4 at 2.78 and 4 at 2.79 Å) and 6 W (2 at 3.23 and 4 at 3.24 Å)", "W2": "8 Nb (2 at 2.75, 4 at 2.79 and 2 at 2.81 Å), 2 Rh at 3.18 Å and 4 W (2 at 3.23 and 2 at 3.24 Å)", "Rh": "8 Nb (4 at 2.78 and 4 at 2.79 Å), 4 W at 3.18 Å and 2 Rh at 3.23 Å"}, "lowest_mixture_of_other_formulas": [{"formula": "Nb3Rh", "space_group": "Pm-3n", "share_of_atoms": 0.5, "formation_energy_eV_per_atom": -0.315, "structure_is_from": "the Materials Project"}, {"formula": "NbW3", "space_group": "Fm-3m", "share_of_atoms": 0.5, "formation_energy_eV_per_atom": -0.062, "structure_is_by_analogy": true}], "energy_above_that_mixture_meV_per_atom": 58}, "notes_on_the_results": {"notes": ["No lower state came from starting with parallel or opposed spins."]}, "run_times": {"relaxation_and_ground_state": ["The learned potential PET-MAD, first guess at the structure, which DFT may not use (8 atoms): 12 s on 4 vCPUs (AMD EPYC).", "Our DFT code, r²SCAN single point, 9 runs (8 atoms): from 9 s (240 k-points, light settings) to 18 s (640 k-points) on 4 vCPUs (AMD EPYC), summing to 1.9 min.", "Our DFT code, r²SCAN single point, 5 runs (16 atoms, spin-polarised, light settings): from 12 s (120 k-points) to 16 s (112 k-points) on 16 vCPUs (AMD EPYC), summing to 68 s.", "Our DFT code, r²SCAN relaxation (8 atoms, 288 k-points, 5 steps): 7 s on 16 vCPUs (AMD EPYC).", "Our DFT code, r²SCAN single point with band energies (8 atoms, 324 k-points, bands at 294 k-points): 9 s on 16 vCPUs (AMD EPYC).", "Our DFT code, r²SCAN single point with density of states (8 atoms, 180 k-points, 1,440-point k-mesh for the density of states): 8 s on 16 vCPUs (AMD EPYC).", "Our DFT code, r²SCAN+SOC single point with density of states (8 atoms, 180 k-points, 1,440-point k-mesh for the density of states): 30 s on 16 vCPUs (AMD EPYC).", "Together these used 41 vCPU-minutes."]}}